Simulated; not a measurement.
{"formula": "Li2In2SiSe6", "space_group": "Cc", "property": "an insulator's quasiparticle gap, as photoemission measures it", "method": {"name": "G₀W₀, starting from the crystal as relaxed in r²SCAN+rVV10", "program": "dft", "settings": {"start": "PBE"}, "as_run": ["G₀W₀ from PBE, by the DFT code, on the structure that r²SCAN+rVV10 relaxed in the DFT code, with the screening's full dependence on frequency and without spin–orbit coupling or phonons."], "by_quantity": ["band gap, least direct gap: G₀W₀ from PBE"], "in_general": "One step of many-body perturbation theory corrects a starting functional's band edges for screened exchange and correlation. Excitons, phonons and spin–orbit coupling, which usually lower absorption edges, are left out. Started from r²SCAN it averaged 0.1 eV above 24 simple solids' measured gaps, and started from HSE06 0.3, scattering by 0.2. From r²SCAN, shallow filled d levels left gaps too narrow, by 1.4 eV in CuCl and 0.5 in ZnO, probably partly because our basis is incomplete. The DFT code calculates the quasiparticle levels. Our own scripts extrapolate them in plane waves and k-points, interpolate the corrections onto the crystal's denser bands, and for heavy atoms may estimate spin–orbit coupling from its effect in r²SCAN.", "caveats": ["One step of GW depends on its start. From PBE it usually leaves gaps too narrow, most with shallow filled d levels, or where it more than doubles PBE's gap."]}, "notes": ["G₀W₀ from PBE, by the DFT code, on the structure that r²SCAN+rVV10 relaxed in the DFT code, with the screening's full dependence on frequency and without spin–orbit coupling or phonons."], "structure": {"cell": {"a": 12.67, "b": 7.368, "c": 12.614, "beta": 109.92}, "sites": [["Li", "4a", 0, 0.1016, 0], ["Li", "4a", 0.2102, 0.3007, 0.6654], ["In", "4a", 0.0222, 0.4035, 0.3127], ["In", "4a", 0.3441, 0.0674, 0.0095], ["Si", "4a", 0.2749, 0.2328, 0.2516], ["Se", "4a", 0.0178, 0.2544, 0.4978], ["Se", "4a", 0.1979, 0.2638, 0.0627], ["Se", "4a", 0.2044, 0.0191, 0.8029], ["Se", "4a", 0.2305, 0.4795, 0.335], ["Se", "4a", 0.3959, 0.2364, 0.6222], ["Se", "4a", 0.4635, 0.2485, 0.3021]], "relaxed_in": "r²SCAN+rVV10", "starting_structure": "a measured one from the Crystallography Open Database"}, "values": {"band_gap_by_G₀W₀_from_PBE_in_eV": 2.76, "least_direct_gap_by_G₀W₀_from_PBE_in_eV": 2.76, "excess_of_the_least_direct_gap_over_the_band_gap_by_G₀W₀_from_PBE_in_eV": 0}, "notes_on_the_results": {"notes": ["Band gap by G₀W₀: 2.76 eV, direct, at Γ.", "In PBE, G₀W₀'s two edge states lie 1.57 eV apart. With bare exact exchange in place of PBE's exchange and correlation they would lie 7.8 eV apart, so screening takes back 5.0 eV. The quasiparticles' weights Z are 0.76 at the top and 0.79 at the bottom.", "Convergence: 15 k-points, with the screening and the empty bands cut off at 100 eV, give an unconverged 2.61 eV. Extrapolating the mesh, from 4 and 15 points, changes that by +0.05 eV. Extrapolating the basis, by runs with harder PAW files and cutoffs of up to 260 eV on a coarser mesh, and by a remainder that is fitted to higher cutoffs in small cells, changes it by +0.11 eV. The numerical error is about ±0.07 eV, mostly from the basis.", "Spin–orbit coupling narrows r²SCAN's gap by 0.04 eV."], "on_the_method": {"caveats": ["The numerical error is about ±0.07 eV, mostly from the basis."], "uncertainty_of_the_calculation": {"band gap": "0.07 eV"}}}, "run_times": {"this_calculation": ["G₀W₀@PBE quasiparticle energies with their ground state, 3 runs (22 atoms): from 2.3 min (4 k-points, 1,389 bands, 100 eV screening cutoff) to 16 min (3 k-points, 2,812 bands, 165 eV screening cutoff) on 16 vCPUs (AMD EPYC), summing to 22 min.", "G₀W₀@PBE quasiparticle energies with their ground state, 2 runs (22 atoms): 36 min (15 k-points, 1,389 bands, 100 eV screening cutoff) and 90 min (3 k-points, 5,418 bands, 260 eV screening cutoff) on 60 vCPUs (Intel Xeon).", "G₀W₀@PBE quasiparticle energies with their ground state (22 atoms, 3 k-points, 1,389 bands, 100 eV screening cutoff): 7.0 min on 4 vCPUs (AMD EPYC).", "r²SCAN+rVV10 single point with band energies (22 atoms, 24 k-points, bands at 6 k-points): 17 s on 16 vCPUs (AMD EPYC).", "r²SCAN single point (22 atoms, 24 k-points): 23 s on 4 vCPUs (AMD EPYC).", "r²SCAN single point (22 atoms, 75 k-points): 15 s on 16 vCPUs (AMD EPYC).", "r²SCAN single point with band energies (22 atoms, 24 k-points, bands at 54 k-points): 36 s on 16 vCPUs (Intel Xeon).", "r²SCAN single point with band energies, 2 runs (22 atoms, 24 k-points): 18 s (bands at 1 k-point) and 22 s (bands at 5 k-points) on 4 vCPUs (AMD EPYC).", "r²SCAN+SOC single point with band energies (22 atoms, 24 k-points, with a search for the band edges over many further k-points): 43 s on 16 vCPUs (AMD EPYC).", "Together these used 133 vCPU-hours."]}}